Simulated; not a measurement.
{"material": "amorphous Al₂Hf₂O₇ on GaN", "family": "amorphous insulators on GaN and silicon carbide", "design": {"channel": "GaN", "host": "Hf", "guest": "Al", "share": 0.5, "nitrogen": 0}, "what": "one cell of amorphous Al₂Hf₂O₇", "formula": "Al20Hf20O70", "method": "Quenched from the melt with the learned potential PET-MAD, which also gave the vibrations, and relaxed with its cell in r²SCAN (our DFT code). The gap with vibrations is from one snapshot, so its difference from the gap at rest is noisy. A gap is at Γ. It passes over one filled level for every 20 anions, and up to as many empty ones that are spread over fewer than ten atoms. The optical permittivity is from r²SCAN in VASP.", "check_against_measurements": {"summary": "Barriers for holes were compared with 18 photoemission values from three groups, mostly of simple oxides on GaN. A change of insulator within one group's values was 0.63 eV off, against 1.03 eV for predicting no change, but among the metal oxides alone it was hardly better than predicting no change. Barriers for electrons failed the same check (1.6 eV off, no better than no change), and oxynitrides, the interface's own dipole and the other properties are unchecked.", "properties": {"barrier for holes": {"bar": "missed, with an error in a change of 0.63 eV, where 0.5 was allowed and predicting no change gives 1.03", "least_change_taken_as_resolved": "0.65 eV"}}, "failed": {"barrier for electrons": "an error in a change of 1.63 eV, against a bar of 0.50 and 1.60 for predicting no change"}}, "known_limit": "Against 12 measured cases on GaN and SiC, ten of this method's conduction edges were within about 0.8 eV, as often high as low. MgO's was about 3 eV too low, and that of an oxide of Al and Ti 1.5 eV too high. So a change in the barrier for electrons between insulators was no better than predicting none.", "caveats": ["By our own rule, a cell is partly crystallised if its cations' strongest Bragg peak is over half a perfect crystal's. Glassy ones have 0.15 to 0.4 of it, and some lie between.", "The hybrid's gaps of these glasses can miss those of real films by about 2 eV either way. Silica's is 9.9 eV against a measured 8.9 (Afanas'ev and Stesmans, 2000), and MgO's barriers on GaN are 2.3 eV for holes and 0.1 for electrons, against a measured 1.2 and 2.8 (Supardan and colleagues, 2019)."], "quench_ps": 14.1, "partly_crystallised": false, "density_g_cm3": 6.519, "optical_permittivity_zz": 3.505, "gap_ev": {"r2scan": 4.576, "hse06": 5.682, "dielectric_dependent_pbe0": 6.777, "dielectric_dependent_pbe0_with_vibrations": 6.421}, "cations": {"Al": {"anions_around": 4.6, "median_bond_angstrom": 1.815}, "Hf": {"anions_around": 6.35, "median_bond_angstrom": 2.115}}, "largest_force_left_ev_angstrom": 0.037, "structure_from_learned_potential": {"lattice_angstrom": [[11.036, 0.0, 0.0], [0.0, 11.036, 0.0], [0.0, 0.0, 11.036]], "sites_fractional": [["O", 0.7897, 0.9467, 0.4984], ["Al", 0.3722, 0.7239, 0.5719], ["O", 0.2837, 0.335, 0.6188], ["O", 0.3366, 0.0186, 0.5302], ["Al", 0.2966, 0.623, 0.3281], ["O", 0.9451, 0.7298, 0.4092], ["Al", 0.583, 0.5621, 0.7126], ["O", 0.4333, 0.1219, 0.056], ["O", 0.0839, 0.3638, 0.706], ["Hf", 0.9941, 0.028, 0.1687], ["O", 0.9115, 0.0365, 0.7267], ["Hf", 0.6039, 0.2804, 0.703], ["O", 0.1834, 0.1286, 0.6639], ["Hf", 0.0822, 0.4741, 0.867], ["O", 0.6727, 0.5755, 0.8419], ["O", 0.9952, 0.4626, 0.0376], ["O", 0.8074, 0.8471, 0.8854], ["Hf", 0.6558, 0.6734, 0.2526], ["Al", 0.1458, 0.2095, 0.0468], ["O", 0.6423, 0.5259, 0.136], ["O", 0.1946, 0.1858, 0.3542], ["Al", 0.4669, 0.8825, 0.3595], ["Al", 0.6426, 0.6008, 0.9941], ["O", 0.2747, 0.8251, 0.0951], ["Hf", 0.4953, 0.4377, 0.2058], ["O", 0.7088, 0.1944, 0.3859], ["O", 0.7717, 0.0671, 0.9598], ["O", 0.0441, 0.6704, 0.8848], ["Al", 0.4082, 0.3718, 0.8994], ["Hf", 0.524, 0.0131, 0.5763], ["O", 0.126, 0.2824, 0.9061], ["O", 0.5321, 0.2435, 0.2188], ["Hf", 0.1329, 0.8335, 0.9605], ["O", 0.5908, 0.4076, 0.3654], ["O", 0.6141, 0.7487, 0.0745], ["Hf", 0.6271, 0.2075, 0.0495], ["O", 0.4406, 0.6431, 0.6976], ["Hf", 0.4257, 0.0728, 0.8875], ["O", 0.7643, 0.3105, 0.0771], ["Hf", 0.7262, 0.0139, 0.3166], ["O", 0.0108, 0.5247, 0.551], ["Al", 0.687, 0.483, 0.4637], ["Hf", 0.2903, 0.1876, 0.5064], ["O", 0.089, 0.8973, 0.2693], ["O", 0.6268, 0.4537, 0.6033], ["O", 0.4956, 0.2095, 0.55], ["O", 0.775, 0.3056, 0.7271], ["Hf", 0.3518, 0.1501, 0.2098], ["Hf", 0.1901, 0.4805, 0.5712], ["O", 0.4917, 0.6214, 0.2818], ["O", 0.3188, 0.483, 0.2494], ["O", 0.5308, 0.9248, 0.9531], ["O", 0.6495, 0.0517, 0.1539], ["Al", 0.345, 0.6086, 0.8277], ["O", 0.8363, 0.91, 0.1818], ["O", 0.1846, 0.0685, 0.1264], ["O", 0.1858, 0.5888, 0.7239], ["O", 0.4703, 0.6183, 0.9511], ["O", 0.3135, 0.595, 0.4891], ["O", 0.0037, 0.9692, 0.9866], ["O", 0.1293, 0.6315, 0.3061], ["O", 0.37, 0.9828, 0.2695], ["O", 0.3288, 0.7814, 0.3305], ["Al", 0.913, 0.3384, 0.116], ["O", 0.9056, 0.207, 0.5371], ["O", 0.2964, 0.7516, 0.8811], ["Al", 0.5538, 0.2465, 0.3868], ["Hf", 0.8327, 0.6711, 0.8109], ["Al", 0.0187, 0.747, 0.2645], ["O", 0.5738, 0.1938, 0.8662], ["O", 0.9181, 0.5019, 0.7823], ["O", 0.1396, 0.4155, 0.4029], ["O", 0.7201, 0.634, 0.4221], ["O", 0.3433, 0.2352, 0.8367], ["O", 0.0388, 0.742, 0.0998], ["Al", 0.8261, 0.0792, 0.6064], ["Hf", 0.9831, 0.5199, 0.3684], ["Al", 0.0993, 0.7297, 0.7103], ["Hf", 0.4302, 0.7857, 0.0069], ["O", 0.4828, 0.8299, 0.5157], ["O", 0.2607, 0.9931, 0.8888], ["O", 0.2799, 0.4741, 0.8926], ["O", 0.432, 0.9739, 0.7301], ["O", 0.9313, 0.3596, 0.2755], ["O", 0.9955, 0.2031, 0.0969], ["O", 0.7139, 0.6866, 0.6602], ["O", 0.233, 0.794, 0.6179], ["O", 0.4932, 0.365, 0.0331], ["Al", 0.2008, 0.2568, 0.7592], ["Al", 0.246, 0.8879, 0.239], ["Al", 0.8862, 0.9916, 0.8706], ["Hf", 0.244, 0.961, 0.7037], ["O", 0.6163, 0.8453, 0.2971], ["O", 0.6692, 0.0973, 0.6484], ["O", 0.8947, 0.1062, 0.3015], ["O", 0.832, 0.4142, 0.4661], ["O", 0.1, 0.8728, 0.782], ["O", 0.8962, 0.6138, 0.2265], ["Al", 0.943, 0.6154, 0.0714], ["Al", 0.862, 0.2497, 0.3832], ["O", 0.3829, 0.2806, 0.3619], ["O", 0.5506, 0.0318, 0.3965], ["Al", 0.2345, 0.3473, 0.2957], ["Hf", 0.9092, 0.376, 0.6381], ["Hf", 0.7103, 0.9157, 0.0374], ["Hf", 0.8214, 0.7655, 0.5308], ["O", 0.2435, 0.2929, 0.1432], ["O", 0.9436, 0.7377, 0.6639], ["O", 0.5022, 0.4203, 0.7805], ["O", 0.8091, 0.6363, 0.9956]]}, "structure_after_r2scan": {"lattice_angstrom": [[10.633, -0.107, -0.036], [-0.107, 11.096, 0.161], [-0.036, 0.161, 11.294]], "sites_fractional": [["O", 0.7933, 0.947, 0.5016], ["Al", 0.3739, 0.7247, 0.5767], ["O", 0.2823, 0.3332, 0.6177], ["O", 0.3259, 0.0195, 0.5327], ["Al", 0.3098, 0.6178, 0.3291], ["O", 0.9401, 0.7319, 0.402], ["Al", 0.5902, 0.5589, 0.7106], ["O", 0.4367, 0.1205, 0.0542], ["O", 0.0779, 0.3664, 0.7042], ["Hf", 0.9968, 0.0303, 0.167], ["O", 0.9166, 0.0397, 0.728], ["Hf", 0.6058, 0.2749, 0.7035], ["O", 0.1764, 0.1292, 0.6694], ["Hf", 0.0759, 0.474, 0.8634], ["O", 0.6693, 0.5797, 0.8447], ["O", 0.9979, 0.4655, 0.0382], ["O", 0.8041, 0.852, 0.8854], ["Hf", 0.6603, 0.6736, 0.2531], ["Al", 0.1437, 0.2169, 0.0431], ["O", 0.6441, 0.5284, 0.1395], ["O", 0.1662, 0.1931, 0.3649], ["Al", 0.4682, 0.8851, 0.3635], ["Al", 0.6423, 0.5995, 0.996], ["O", 0.2791, 0.828, 0.0951], ["Hf", 0.4941, 0.4324, 0.2014], ["O", 0.7134, 0.1932, 0.3798], ["O", 0.7737, 0.0713, 0.9608], ["O", 0.0407, 0.6705, 0.881], ["Al", 0.4116, 0.3698, 0.8952], ["Hf", 0.5217, 0.0159, 0.5754], ["O", 0.1176, 0.2846, 0.9026], ["O", 0.5342, 0.2435, 0.2154], ["Hf", 0.1309, 0.8365, 0.9586], ["O", 0.5811, 0.4021, 0.3676], ["O", 0.6169, 0.7499, 0.0786], ["Hf", 0.6306, 0.2062, 0.0479], ["O", 0.443, 0.6413, 0.7001], ["Hf", 0.4251, 0.0725, 0.889], ["O", 0.7631, 0.3189, 0.0798], ["Hf", 0.7296, 0.0145, 0.3178], ["O", 0.0092, 0.5331, 0.5476], ["Al", 0.6836, 0.4767, 0.4604], ["Hf", 0.2768, 0.1878, 0.5074], ["O", 0.0912, 0.8959, 0.2632], ["O", 0.649, 0.4502, 0.6081], ["O", 0.4948, 0.2084, 0.5483], ["O", 0.7825, 0.2939, 0.7349], ["Hf", 0.3514, 0.1483, 0.2029], ["Hf", 0.1917, 0.483, 0.5743], ["O", 0.4873, 0.6169, 0.2756], ["O", 0.3164, 0.4738, 0.2586], ["O", 0.5318, 0.9265, 0.9559], ["O", 0.6555, 0.0509, 0.1547], ["Al", 0.346, 0.6098, 0.8294], ["O", 0.841, 0.9056, 0.1845], ["O", 0.1861, 0.0753, 0.1181], ["O", 0.1852, 0.5884, 0.7255], ["O", 0.4697, 0.6161, 0.9566], ["O", 0.3193, 0.5991, 0.4913], ["O", 0.0033, 0.9711, 0.9868], ["O", 0.1325, 0.635, 0.3018], ["O", 0.3644, 0.985, 0.2744], ["O", 0.3367, 0.7782, 0.3314], ["Al", 0.9166, 0.3422, 0.12], ["O", 0.9086, 0.2103, 0.5368], ["O", 0.2967, 0.7502, 0.8825], ["Al", 0.552, 0.2381, 0.3838], ["Hf", 0.8325, 0.6769, 0.8109], ["Al", 0.0132, 0.7489, 0.2587], ["O", 0.5763, 0.1951, 0.8664], ["O", 0.9111, 0.5058, 0.7758], ["O", 0.1432, 0.4202, 0.4111], ["O", 0.7136, 0.6291, 0.4231], ["O", 0.339, 0.2346, 0.8389], ["O", 0.0396, 0.7414, 0.0973], ["Al", 0.8328, 0.0781, 0.6053], ["Hf", 0.9852, 0.5233, 0.3689], ["Al", 0.101, 0.7292, 0.7151], ["Hf", 0.4319, 0.7828, 0.0077], ["O", 0.484, 0.8348, 0.5194], ["O", 0.2568, 0.9893, 0.8885], ["O", 0.2809, 0.4712, 0.8885], ["O", 0.4331, 0.9842, 0.7315], ["O", 0.9441, 0.3606, 0.2741], ["O", 0.9906, 0.2054, 0.096], ["O", 0.71, 0.6836, 0.6581], ["O", 0.2349, 0.7952, 0.6248], ["O", 0.4942, 0.3642, 0.0295], ["Al", 0.1944, 0.2576, 0.7578], ["Al", 0.2507, 0.877, 0.2388], ["Al", 0.8861, 0.9973, 0.8694], ["Hf", 0.2394, 0.9634, 0.7044], ["O", 0.6189, 0.8432, 0.3035], ["O", 0.6723, 0.0968, 0.6474], ["O", 0.9029, 0.1048, 0.3024], ["O", 0.8334, 0.4104, 0.456], ["O", 0.0946, 0.8706, 0.7834], ["O", 0.8892, 0.6147, 0.2242], ["Al", 0.9438, 0.6135, 0.0726], ["Al", 0.8734, 0.2481, 0.3823], ["O", 0.3779, 0.2588, 0.3583], ["O", 0.5504, 0.0344, 0.397], ["Al", 0.2222, 0.3399, 0.2998], ["Hf", 0.8998, 0.3822, 0.6343], ["Hf", 0.7144, 0.9169, 0.0397], ["Hf", 0.8202, 0.7638, 0.5284], ["O", 0.2395, 0.2943, 0.1474], ["O", 0.9443, 0.7405, 0.6595], ["O", 0.507, 0.4168, 0.7753], ["O", 0.8102, 0.6379, 0.9925]]}, "run_times": ["r²SCAN and HSE06 on the channel's crystal in our DFT code (4 atoms): 11 s on 16 vCPUs (Intel Xeon).", "melt, quench and vibrations of the glass with PET-MAD, 6 runs (110 atoms): 1,183 to 3,055 s each on 4 vCPUs (AMD EPYC, Intel Xeon).", "r²SCAN relaxation of the glass in our DFT code, 6 runs (110 atoms): 103 to 421 s each on 16 vCPUs (AMD EPYC, Intel Xeon).", "levels of the glass in our DFT code, once with HSE06 and twice with dielectric-dependent PBE0, 6 runs (110 atoms): 289 to 497 s each on 16 vCPUs (AMD EPYC).", "melt and quench of the insulator on the channel with PET-MAD, 10 runs (287 atoms): 749 to 2,307 s each on 16 vCPUs (AMD EPYC, Intel Xeon).", "r²SCAN relaxation of the stack in our DFT code, 10 runs (377 atoms): 410 to 819 s each on 16 vCPUs (AMD EPYC, Intel Xeon)."]}